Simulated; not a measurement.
{"formula": "FeIF3", "space_group": "P2_1/c", "property": "orbital make-up of the electronic states", "method": {"name": "r²SCAN+U (U = 2.5 eV on Fe), with Löwdin's projections of the states", "program": "our DFT code", "known_error": "In our tests on eleven compounds of Cr to Ni, VASP's U, which acts on other orbitals than our DFT code's, gave the d states 1 to 9 points more of the valence edge, in one made the lowest empty state another band's, and moved the d states' centre up by up to 0.4 eV and the anion's p down by up to 0.6 in the five where those were compared, while another choice of orbitals often changes a share by 10 to 60% of itself."}, "notes": ["Our DFT code projects the states on free atoms' orbitals, made orthogonal by Löwdin's method, and our own script averages over energy, so counts and shares are approximate.", "A shell's centre is the mean energy of the middle 80% of its filled states, over all its element's atoms, and its marks are the means around their 10% and 90% points. Its count includes its share of the bonds, so a formally empty shell has one too.", "What a shell has below the lowest energy that is counted, as in the 2s bands of N, O and F, is left out, so its count can be short.", "Energies are from the valence-band top, and states are counted down to −12 eV. A shell may have gaps between its marks, so its centre is a mean and needn't be a level. Weight in a distant band can pull a mark far out, and the centre too.", "The U lowers the filled states of the shell that it acts on and raises the empty ones, so these figures depend on its size.", "The shares of the highest filled and the lowest empty state are means over any states that are degenerate with them. Those within 0.3 eV can differ, since a flatter band nearby can outweigh that state.", "The rest of the states lies in shells that aren't named, such as most elements' outer s, or in no orbital, as between the atoms. Most metals' empty p shells aren't projected on, so their neighbours' counts and shares take in part of that weight.", "These states are calculated without spin–orbit coupling, which would split I 5p.", "The remaining notes are on the crystal's structure and ground state.", "In our tests on five chlorides and bromides, the gap in r²SCAN with a U was up to 1.5 eV too narrow. We have tested no fluoride, whose gap may be several eV too narrow.", "r²SCAN+U can choose the wrong magnetic order, or give one to a crystal that really has none."], "structure": {"cell": {"a": 8.414, "b": 5.697, "c": 11.135, "beta": 126.17}, "sites": [["Fe", "4e", 0.0319, 0.0118, 0.1504], ["I", "4e", 0.4286, 0.0181, 0.0811], ["F", "4e", 0.0085, 0.7141, 0.508], ["F", "4e", 0.0117, 0.7337, 0.7591], ["F", "4e", 0.297, 0.029, 0.2611]], "relaxed_in": "r²SCAN+U (U = 2.5 eV on Fe)", "starting_structure": "a calculated one from the Alexandria database"}, "values": {"filled_shells": {"Fe 3d": {"electrons_per_atom": 5.6, "centre_eV": -7.36, "lower_mark_eV": -8.8, "upper_mark_eV": -3.7}, "I 5p": {"electrons_per_atom": 4.8, "centre_eV": -1.79, "lower_mark_eV": -4.3, "upper_mark_eV": -0.3}, "F 2p": {"electrons_per_atom": 5.7, "centre_eV": -4.7, "lower_mark_eV": -7.2, "upper_mark_eV": -3.1}}, "shares_within_0.3_eV_of_the_valence_band_top_percent": {"I 5p": 97, "F 2p": 2, "Fe 3d": 1, "the rest": 1}, "shares_within_0.3_eV_of_the_conduction_band_bottom_percent": {"Fe 3d": 89, "F 2p": 8, "I 5p": 2, "the rest": 1}, "shares_of_the_highest_filled_state_percent": {"I 5p": 98, "F 2p": 2}, "shares_of_the_lowest_empty_state_percent": {"Fe 3d": 80, "I 5p": 11, "F 2p": 7, "the rest": 2}}, "ground_state": {"method": "r²SCAN+U", "program": "our DFT code", "energy_above_hull_meV_per_atom": 173, "magnetic_order": "antiferromagnetic"}, "run_times": {"this_property": ["Our DFT code, r²SCAN+U single point with density of states (20 atoms, 45 k-points, 490-point k-mesh for the density of states, spin-polarised): 4.1 min on 16 vCPUs (Intel Xeon)."]}}